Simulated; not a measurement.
{"formula": "SrMgZn2O4", "space_group": "I-42m", "property": "refractive index and optical absorption", "method": {"name": "r²SCAN by independent particles, moved to HSE06's gap, without excitons, local fields, phonons or spin–orbit coupling", "program": "dft", "known_error": "In our tests on 54 crystals with direct gaps over 1.2 eV, it missed the refractive index measured below the gap by 3% on average, while Abbe numbers were about a quarter too high, and absorption near the edge was often only half the measured."}, "notes": ["The onsets share the error of HSE06's gap. In our tests on 31 oxides and halides of Zn, Cd, Ga, In, Ge, Sn or Sb, HSE06's gap was nearly always narrower than the measured one, by 0.55 eV on average.", "The remaining notes are on the crystal's structure and ground state.", "The gap of an oxide of Zn, Cd, In or tetravalent Sn in r²SCAN is often half the real one."], "values": {"refractive_index_at_long_wavelengths": 1.9, "electronic_permittivity": 3.62, "refractive_index_at_589_nm": 1.96, "refractive_index_at_589_nm_by_polarisation": {"across c": 1.98, "along c": 1.9}, "birefringence_at_long_wavelengths": 0.077, "birefringence_at_589_nm": 0.081, "abbe_number": 22, "onset_of_direct_absorption_at_1_per_μm_eV": 3.43, "onset_above_band_gap_eV": 0.35, "onset_of_direct_absorption_at_10_per_μm_eV": 4.28, "direct_absorption_at_589_nm_per_μm": 0, "efficiency_of_an_ideal_solar_cell_0.5_μm_thick_by_direct_absorption_percent": 1.4}, "structure": {"cell": {"a": 5.308, "c": 7.206}, "sites": [["Sr", "2a", 0, 0, 0], ["Mg", "2b", 0, 0, 0.5], ["Zn", "4d", 0, 0.5, 0.25], ["O", "8i", 0.212, 0.212, 0.3421]], "relaxed_in": "r²SCAN", "starting_structure": "a calculated one from the Alexandria database"}, "ground_state": {"method": "r²SCAN", "program": "dft", "energy_above_hull_meV_per_atom": 118, "magnetic_order": "none"}, "notes_on_the_results": {"notes": ["Every transition is moved up by 1.08 eV, which makes the least direct gap 3.40 eV, as in HSE06. The band gap in HSE06 is 3.08 eV, and without phonons nothing is absorbed between the two.", "The transition across r²SCAN's least direct gap, at Γ, is allowed: its Kane energy 2|p|²/m is 1.92 eV, as a mean over polarisations (0.00 across c and 5.8 along c).", "Some polarisation reaches 1 per μm at 3.40 eV, and at 3.55 eV all of them do, a spread of 0.15 eV. By axis, it is first reached at 3.55 eV across c and 3.40 eV along c.", "Up to 10 eV, the mean ε₂, smoothed by 0.1 eV, has peaks of 3.2 at 6.5 eV, 3.3 at 9.0 eV and 4.4 at 9.8 eV.", "Sunlight (AM1.5G) offers 1.4 mA/cm² above the band gap of 3.08 eV, of which a film 500 nm thick on a mirror, with no reflection at its front, absorbs 0.5 by direct transitions. With only the radiative loss of a perfect absorber with that gap, a film's efficiency would be 1.4%. With so indirect a gap a real film also absorbs with a phonon's help, as silicon does, and could be far more efficient."]}, "run_times": {"this_property": ["HSE06 single point with band energies (8 atoms, 5×5×5 k-mesh, bands at 5 k-points): 16 s on 16 vCPUs (AMD EPYC).", "r²SCAN single point with independent-particle optics (8 atoms, 192 k-points, 63 bands, k·p interpolation between the k-points): 25 s on 4 vCPUs (AMD EPYC).", "r²SCAN single point with independent-particle optics (8 atoms, 192 k-points, 1 k-point for the optics, 17 empty bands): 10 s on 4 vCPUs (AMD EPYC).", "Together these used 6.6 vCPU-minutes."]}}